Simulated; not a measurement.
{"formula": "ScAu", "space_group": "Pm-3m", "property": "surface energy and work function", "of": {"face": "(1 0 0)", "terminations": ["Sc, with Au at 1.69 Å beneath it as cut", "Au, with Sc at 1.69 Å beneath it as cut"]}, "method": {"name": "r²SCAN on a slab", "program": "dft", "known_error": "In our r²SCAN tests, work functions were 0.2 eV too low on average and up to 0.7 (37 faces of 16 crystals), and five elements' mean surface energies within 21% of measurement; compounds' are untested."}, "notes": ["The surface stress is rough: in our test on one face of a metal, it went from 0.8 to 1.9 N/m with the mesh and the thickness.", "The cut breaks 34.9 Sc–Au (2.93 Å), 8.7 Au–Au (3.38 Å) and 8.7 Sc–Sc (3.38 Å) bonds per nm², for the two new faces together.", "The slab's two sides differ, so its energy and stress are their means, and any pair of numbers is in the order of the terminations.", "The slab is bare and stoichiometric. A learned potential (PET-OMat) chose its cut and starting positions, from which r²SCAN relaxed it, with its middle held. A reconstruction may have been missed, and no other thickness was tried.", "The values leave out spin–orbit coupling."], "values": {"mean_surface_energy_J_per_m2": 1.59, "work_function_eV": [3.6, 4.52], "mean_tensile_surface_stress_averaged_over_directions_N_per_m": 0.8, "outer_atoms_move_out_from_slab_middle_A": [{"Sc": -0.11}, {"Au": -0.16}]}, "structure": {"cell": {"a": 3.384}, "sites": [["Sc", "1a", 0, 0, 0], ["Au", "1b", 0.5, 0.5, 0.5]], "relaxed_in": "r²SCAN", "starting_structure": "a measured one from the Crystallography Open Database", "slab": {"atoms": 10, "thickness_A": 16.9, "surface_cell": {"a": 3.38, "b": 3.38, "gamma": 90.0}}}, "ground_state": {"method": "r²SCAN", "program": "dft", "energy_above_hull_meV_per_atom": 0, "magnetic_order": "none"}, "notes_on_the_results": {"notes": ["Another cut of this face gives 1.48 J/m²."]}, "run_times": {"this_property": ["The learned potential PET-OMat, first guess at the structure, which DFT may not use (2 atoms): 7 s on 4 vCPUs (Intel Xeon).", "The learned potential PET-OMat, screening and relaxations of candidate slabs, 3 runs (at most 112 atoms): from 18 s (1 face) to 32 s (7 faces) on 16 vCPUs, summing to 73 s.", "r²SCAN relaxation in a fixed cell, 5 runs (cell with vacuum): from 11 s (10 atoms, 121 k-points, 4 steps) to 74 s (32 atoms, 40 k-points, 6 steps) on 16 vCPUs (AMD EPYC), summing to 2.4 min.", "r²SCAN single point, 4 runs (cell with vacuum): from 17 s (16 atoms, 144 k-points) to 48 s (32 atoms, 84 k-points) on 16 vCPUs (AMD EPYC), summing to 1.9 min.", "r²SCAN single point, 6 runs: from 12 s (2 atoms, 5,120 k-points) to 53 s (4 atoms, 2,856 k-points) on 4 vCPUs (AMD EPYC), summing to 2.7 min.", "Together these used 99 vCPU-minutes.", "These runs were for 5 cuts of its faces together."]}}